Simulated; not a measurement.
{"formula": "Bi2RhS4", "space_group": "C2/m", "property": "band gap", "method": {"name": "HSE06, without phonons or spin–orbit coupling", "program": "dft", "known_error": "In our one test on a magnet of a 4d or 5d metal HSE06's gap was about 2 eV wider than the measured one, and in 44 magnetic insulators of 3d metals it missed by 0.7 eV on average."}, "notes": ["Whether the gap is direct is judged in the zone of the magnetic cell, which is twice as large as the crystal's primitive cell and folds its bands.", "Spin–orbit coupling, which is left out, may narrow or close this gap.", "In our tests on 266 insulators with bismuth, it took 0.45 eV off the gap in the median, and up to 1.7.", "HSE06 with spin–orbit coupling isn't set up here for magnets.", "An atomic sphere holds only a third to three quarters of a 4d or 5d ion's spin.", "The remaining notes are on the crystal's structure and ground state.", "The magnetic orders were compared without spin–orbit coupling, which is strong on Rh, and can change which is lowest."], "caution": "Some of these results are doubtful; see the notes after them.", "values": {"band_gap_eV": 0.19, "gap_type": "direct", "least_direct_gap_eV": 0.19, "band_gap_with_spin_orbit_eV": null, "sizes_of_the_largest_moments_within_atomic_spheres_μB": {"Rh": 0.55}}, "structure": {"cell": {"a": 12.089, "b": 3.898, "c": 14.626, "beta": 113.46}, "sites": [["Bi", "4i", 0.1619, 0, 0.366], ["Bi", "4i", 0.1995, 0, 0.8588], ["Rh", "2a", 0, 0, 0], ["Rh", "2d", 0, 0.5, 0.5], ["S", "4i", 0.14, 0, 0.5418], ["S", "4i", 0.1533, 0, 0.1615], ["S", "4i", 0.3883, 0, 0.0329], ["S", "4i", 0.4937, 0, 0.3345]], "relaxed_in": "r²SCAN", "starting_structure": "a calculated one from the Open Quantum Materials Database"}, "ground_state": {"method": "r²SCAN", "program": "dft", "energy_above_hull_meV_per_atom": 105, "band_gap_eV": 0.0, "band_gap_with_spin_orbit_eV": 0.0, "magnetic_order": "antiferromagnetic"}, "notes_on_the_results": {"notes": ["HSE06 can hold up moments and open a false gap in a compound of a 4d or 5d metal that is really a metal, as many ruthenates and molybdates are.", "The remaining notes are on the crystal's structure and ground state.", "DFT often gives a metal weak moments that the real one lacks, so this one's may not be real.", "The ground state's bands, in r²SCAN, touch or overlap only slightly, and that functional can close a real gap.", "Spin–orbit coupling takes the ground state's density of states at the Fermi level from 0.18 to 0.33 per eV per atom.", "Spin–orbit coupling takes the ground state's largest spin moment from 0.46 to 0.32 μB."]}, "run_times": {"this_property": ["HSE06 single point with band energies, 4 runs (28 atoms, 30 k-points, spin-polarised): from 79 s (bands at 5 k-points) to 1.8 min (bands at 11 k-points) on 32 vCPUs (AMD EPYC), summing to 6.2 min.", "PBEsol+U single point, 2 runs (28 atoms, 4 k-points, spin-polarised): 10 to 19 s each on 4 vCPUs (AMD EPYC).", "PBEsol+U search for the lowest filling of the orbitals (28 atoms, 4 k-points, spin-polarised, light settings): 3.5 min on 4 vCPUs (AMD EPYC).", "Together these used 3.5 vCPU-hours."]}}